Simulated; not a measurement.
{"formula": "Y2CoSb", "space_group": "P2_1/m", "property": "relaxed structure and formation energy", "method": {"name": "r²SCAN", "program": "dft", "known_error": "On magnetic metals in our tests, it missed measured formation enthalpies by 0.08 eV per atom and volumes by 2% on average. Its competing phases and elements may have used any of our builds. Put on one zero, their energies agreed within 0.13 meV per atom in nine of ten, but about one magnetic run in fifty ended in another state."}, "notes": ["A learned potential took the relaxation's first steps, and DFT finished it. No distortion of lower symmetry was looked for, except any that an order of spins or orbitals brings, so the crystal may be unstable against one.", "The values with spin–orbit coupling rest on a further run, with no atom moved and the spins started along c. All the others leave it out.", "The hull is built from a list of measured and predicted phases of these elements, in the same method. Most of those were relaxed by a learned potential and then loosely by DFT, which in a few left the potential's cell as it was.", "In our tests the cohesive energies of 22 transition metals missed by 0.4 eV per atom on average, and a compound carries its elements' errors in proportion.", "The states at the Fermi level are averaged over about 0.1 eV.", "A label such as Y1 counts that element's sites, in the structure's order.", "The formation energy is relative to hcp Y (ferromagnetic in r²SCAN, unlike the real metal; the moments lower that metal by about 40 meV per Y atom), ferromagnetic fcc Co (lower in r²SCAN than its usual form) and rhombohedral Sb.", "Our list of phases has no other structure of this formula, so none was compared.", "r²SCAN puts the magnetic metals Cr, Fe and Co too low in energy beside many of their compounds, so one that has been made can seem unstable, most of all where that element is among its competing phases. In our tests, the formation energies of CoSb, Co₂P, Zr₂Co, HfCo₂, FeGe, FeSi and Cr₃Si lay about 0.1 to 0.2 eV per atom above measured ones, but those of Pt's alloys with Cr or Fe (CrPt₃, FePt, FePt₃ and Fe₃Pt) lay about as far below.", "r²SCAN can give a metal moments that are too large, or that the real one lacks, and can choose the wrong order."], "structure": {"cell": {"a": 6.025, "b": 4.07, "c": 8.415, "beta": 109.21}, "sites": [["Y", "2e", 0.1793, 0.25, 0.4095], ["Y", "2e", 0.738, 0.25, 0.9475], ["Co", "2e", 0.13, 0.25, 0.7856], ["Sb", "2e", 0.6253, 0.25, 0.2901]], "relaxed_in": "r²SCAN", "before_relaxation": {"source": "a calculated one from the Alexandria database", "space_group": "P2_1/m", "cell": {"a": 6.065, "b": 4.079, "c": 8.246, "beta": 111.21}, "sites": [["Y", "2e", 0.1716, 0.25, 0.3953], ["Y", "2e", 0.7492, 0.25, 0.9542], ["Co", "2e", 0.1319, 0.25, 0.7878], ["Sb", "2e", 0.6273, 0.25, 0.2909]]}}, "values": {"formation_energy_eV_per_atom": -0.65, "energy_above_hull_meV_per_atom": 126, "cohesive_energy_eV_per_atom": 4.53, "band_gap_eV": 0.0, "states_at_fermi_level_per_eV_per_atom": 0.58, "unenhanced_sommerfeld_coefficient_mJ_per_K2_per_mol_of_atoms": 1.37, "density_g_per_cm3": 6.11, "volume_Å3_per_atom": 24.36, "magnetic_order": "antiferromagnetic", "kind_of_order_is_decided_in_this_method": true, "net_moment_μB_per_formula_unit": 0.0, "formation_energy_with_spin_orbit_eV_per_atom": -0.65, "band_gap_with_spin_orbit_eV": 0.0, "states_at_fermi_level_with_spin_orbit_per_eV_per_atom": 0.58, "dimensions_of_bonding": 3, "is_polar": false, "nearest_neighbours_Å": {"Co–Sb": 2.71, "Y–Co": 2.88}, "neighbours": {"Y1": "3 Co (2 at 2.88 and 1 at 3.27 Å), 4 Sb (1 at 3.15 and 3 at 3.16 Å) and 4 Y (2 at 3.65 and 2 at 3.79 Å)", "Y2": "4 Co (2 at 2.94, 1 at 3.09 and 1 at 3.46 Å), 3 Sb at 3.17 Å and 7 Y at 3.61 to 3.92 Å", "Co": "2 Sb at 2.71 Å and 7 Y at 2.88 to 3.46 Å", "Sb": "2 Co at 2.71 Å (97° apart) and 7 Y (1 at 3.15, 3 at 3.16 and 3 at 3.17 Å)"}, "lowest_mixture_of_other_formulas": [{"formula": "Y5Sb3", "space_group": "P6_3/mcm", "share_of_atoms": 0.625, "formation_energy_eV_per_atom": -1.094, "structure_is_from": "the Materials Project"}, {"formula": "Y3Co8", "space_group": "Im-3m", "share_of_atoms": 0.344, "formation_energy_eV_per_atom": -0.14, "structure_is_by_analogy": true}, {"formula": "YSb", "space_group": "Fm-3m", "share_of_atoms": 0.031, "formation_energy_eV_per_atom": -1.399, "structure_is_from": "the Materials Project"}], "energy_above_that_mixture_meV_per_atom": 126}, "run_times": {"relaxation_and_ground_state": ["The learned potential PET-OMat, first guess at the structure, which DFT may not use (8 atoms): 8 s on 4 vCPUs (AMD EPYC).", "r²SCAN single point, 2 runs (8 atoms): 15 s (240 k-points, light settings) and 24 s (50 k-points, spin-polarised) on 4 vCPUs (Intel Xeon).", "r²SCAN single point, 17 runs (spin-polarised): from 9 s (8 atoms, 240 k-points, light settings) to 50 s (16 atoms, 240 k-points) on 16 vCPUs (AMD EPYC), summing to 4.6 min.", "r²SCAN relaxation, 5 runs: from 15 s (8 atoms, 200 k-points, 7 steps) to 57 s (16 atoms, 120 k-points, spin-polarised, 8 steps) on 16 vCPUs (AMD EPYC), summing to 2.9 min.", "r²SCAN single point with band energies (16 atoms, 240 k-points, bands at 190 k-points, spin-polarised): 52 s on 16 vCPUs (AMD EPYC).", "r²SCAN single point with density of states (16 atoms, 48 k-points, 384-point k-mesh for the density of states, spin-polarised): 23 s on 16 vCPUs (AMD EPYC).", "r²SCAN+SOC single point with density of states (16 atoms, 48 k-points, 384-point k-mesh for the density of states): 1.8 min on 16 vCPUs (AMD EPYC).", "Together these used 2.8 vCPU-hours."]}}